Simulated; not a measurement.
{"title": "SiF₂ leaving (*GeF)(*Si)₂SiF, with its neighbour's F, on Si₀.₅Ge₀.₅(100)-(2×1), with one F on each dimer atom, at site 6", "sort": "elimination of a divalent product", "process": "chemical etching, by neutral molecules or atoms in a vacuum, with no ions, light or solvent", "equation": "(*GeF)(*Si)₂SiF → the surface without it + SiF₂(g)", "notation": "A star marks an atom that is bound to the rest of the solid, a dot a dangling bond, and (g) one molecule or atom in the gas.", "surface": "Si₀.₅Ge₀.₅(100)-(2×1), with one F on each dimer atom. It was made from the H-ended face, with F in place of each H.", "series": [{"series": "A surface atom takes its neighbour's end group and leaves with two (the atom's end groups: F; the atom's bonds to the solid: 3; the group that moves: F)", "what_changes": "the surface and its site", "here": "Si₀.₅Ge₀.₅(100)-(2×1), with one F on each dimer atom; site 6; (*GeF)(*Si)₂SiF"}, {"series": "A surface atom takes its neighbour's end group and leaves with two (the surface: Si₀.₅Ge₀.₅(100)-(2×1), with one X on each dimer atom; the site: atom 55, (*GeX)(*Si)₂SiX; the atom's end groups: X; the atom's bonds to the solid: 3; the group that moves: X)", "what_changes": "the halogen X", "here": "F"}], "method": {"slab": "The slab was cut from the bulk crystal, with 7 atomic layers and an H-capped back. The lowest 2 layers and their H are held. For this record DFT relaxed all but the 32 held atoms of the slab's 80 (Ge₂₈Si₂₈H₁₆F₈), in a periodic cell of 11.07 by 11.07 Å at 90° (1.22 nm²) that is 25 Å high. The cell's sides and the held atoms' places were set beforehand, with our DFT code, another plane-wave PAW code.", "dft": "Plane-wave PAW DFT in VASP 6.6.1, with a cutoff of 500 eV, a 2×2 mesh of k-points shifted from Γ by 0.5 and 0.5 of a step, Gaussian smearing of 0.01 eV and a dipole correction. Each gas is one molecule in a box, at the same cutoff. The PAW datasets are VASP's F_GW_new, Ge_GW, Ge_d, H_GW and Si, whose projectors are applied in real space on slabs. Of an element's two, the one with the d shell as valence is for its atoms in the bonds that the search named, those that leave, those bound to N, O or F before the step, and a gas's. Structures were converged on r²SCAN+rVV10's own forces, to 0.03 eV/Å unless a doubt says otherwise, by our optimiser, in which a learned potential only chooses the next point. Each energy is then a single point from a fresh start, with its total moment held at a whole number. Where a closed shell on a slab had orbitals that polarise easily, or a narrow gap, a start with opposed moments was tried too, and a triplet if that won, if the gap was narrow or, in r²SCAN+rVV10, if one atom had filled and empty levels close together. A molecule with a small gap was tried at other total moments. Other methods began from r²SCAN+rVV10's moments, and on a slab kept an open shell's total. The lowest state is given, and that search can miss a lower one. The values in HSE06-D3(BJ), rev-vdW-DF2 and RPBE are such single points on r²SCAN+rVV10's structures, and not those methods' own minima or saddles. RPBE has no dispersion term, so can put a state that dispersion binds, as it does a large adsorbed molecule, far too high. Short launches in RPBE start each run, seed its spins, and print the charges of r²SCAN+rVV10's orbitals, which they then hold still. Their energies and forces, of which VASP can warn, aren't used. HSE06's exact exchange is on VASP's coarser grid (PRECFOCK = Fast), which by an estimate puts about 1% of such cases off by 0.02 to 0.05 eV, or over 10% of a small value.", "search": "Paths were searched with the potential PET-MAD (PET-MAD-S 1.6, learned from r²SCAN without spin), with D3(BJ) added. From 3 choices of reacting atoms it relaxed 372 poses with the bonds half made, tried to climb from 18 of them to saddles, and drove the bonds from 30 other starts, and found 12 paths, repeats included. The choices were of these sorts: directly; with the two other neighbours drawn together; with the giver drawn towards the vacancy. 4 of the lowest paths were then tried in DFT. The record gives the lowest, preferring those without side reactions. Each saddle has a negative curvature in DFT, and was followed down on both sides. A lower path, or another reaction altogether, may exist. Beside those counts, a second search from 28 new starts, with another learned potential, offered DFT no further path. The lowest product was also sought by a second search, from new starts.", "zero_point_terms": "They are harmonic, from the vibrations of 14 atoms at and around the reacting bonds, with all the others held. DFT's are from central differences of 0.03 Å, which soften the turning of an X–H, so that a free H₂'s or HF's reads up to about 200i cm⁻¹. "}, "known_errors": ["Against seven measured activation energies of eliminations from silanes, halodisilanes and germanes in the gas, r²SCAN+rVV10 with zero-point terms was off by 0.18 eV on average (8%), and missed our mark on the changes between like reactions (0.28 eV off, or about 100% of their mean size). On those molecules ωB97M-V (7%) and CCSD(T) (5%) met our marks. Taking SiF₂, SiCl₂, GeCl₂ or GeBr₂ out of a whole dimer on a perfect (100) terrace needed about twice the energy that their measured desorption temperatures imply (2.1 eV or 93% more, for an assumed prefactor of 10¹⁴ per second), which missed our mark, so a real face probably loses them by another route. These checks, and any counts of repeated searches, are from calculations in our DFT code, another code. The quickest 26 of 28 steps that were searched afresh in both codes had the same sort of outcome, though in one a search found only a part of the path. Their r²SCAN+rVV10 barriers and other energies differed by a mean 0.018 eV (under 2%), and by at most 0.05 eV but for two reaction energies (0.13 and 0.28 eV), whose searches probably found different products. The other 2 weren't compared.", "In a random 44 steps with a whole barrier, a harder search from another seed moved that by a mean 0.04 eV (3%), and lowered no highest saddle by over 0.05 eV, but in two it found only a barrier 0.3 or 0.5 eV (5 or 48%) higher. Of eight with a partial or stray path, it lowered one by 1.05 eV (75% of those barriers' mean). Of 11 with no barrier, it gave a saddle in one. ", "Energies are electronic ones, extrapolated to no smearing, with no zero-point, thermal or entropy terms and no spin–orbit coupling. They hold for this slab and coverage, and the slab's size wasn't varied for this case."], "doubts": ["This takes an atom from a perfect terrace, and leaves its neighbour stranded beside the vacancy. On a real face that neighbour can move away, and atoms at steps and defects can leave first, which weren't calculated.", "The alloy is one random arrangement, with each layer half Ge and every dimer Si–Ge, whereas Ge gathers at a real face.", "Some of these results are doubtful; see the notes after them."], "reacting_bonds": {"mechanism_searched": "The reacting Si atom takes F from a neighbour to which it's bonded, and parts from all three of its neighbours.", "site_and_mechanism": "with the two other neighbours drawn together", "bonds_to_form": ["Si55–F78"], "bonds_to_break": ["Ge54–F78", "Si55–Si47", "Si55–Si48", "Si55–Ge54"], "pairs_that_the_search_drew_together": ["Si47–Si48"]}, "outcome": "One saddle was found on the path. After that the new bonds are made, but what leaves had to be dragged off, and fell back when it was let go, so the path's end is no minimum. The path's end lies 1.39 eV above the saddle, so the whole step needs more than its barrier. The step's largest rise is from intermediate 1 to the products apart.", "values": [{"quantity": "barrier, for a part of the step", "definition": "The energy of the saddle less that of the surface before the step.", "eV": {"r²SCAN+rVV10": 1.87, "HSE06-D3(BJ)": 1.95, "rev-vdW-DF2": 1.6, "RPBE": 1.7}, "agreement": "The slab's 3 methods with dispersion span 0.35 eV, or 19% of r²SCAN+rVV10's value.", "zero_point_term_to_add_eV": {"r²SCAN+rVV10": -0.04}}, {"quantity": "largest rise, with further reactions", "definition": "Each method's own largest rise from one state to a later one, between the reactants and the products, among the states that it calculated. In r²SCAN+rVV10 it's from intermediate 1 to the products apart. It isn't that of the equation as written, since other bonds have changed too (in the surface after the step, Si43–Ge54 and Ge46–Ge54 parted).", "eV": {"r²SCAN+rVV10": 3.41, "HSE06-D3(BJ)": 3.46, "rev-vdW-DF2": 2.71, "RPBE": 2.13}, "agreement": "The slab's 3 methods with dispersion span 0.75 eV, or 22% of r²SCAN+rVV10's value.", "zero_point_term_to_add_eV": {"r²SCAN+rVV10": -0.1}}, {"quantity": "reaction energy, with further reactions", "definition": "The energy of the products apart less that of the surface before the step. It's negative where the step releases energy. The surface after is the lowest of 3 relaxed forms. It isn't that of the equation as written, since other bonds have changed too (in the surface after the step, Si43–Ge54 and Ge46–Ge54 parted).", "eV": {"r²SCAN+rVV10": 3.27, "HSE06-D3(BJ)": 3.31, "rev-vdW-DF2": 2.44, "RPBE": 1.97}, "agreement": "The slab's 3 methods with dispersion agree on the sign, and span 0.87 eV, or 27% of r²SCAN+rVV10's value. RPBE, without dispersion, has the same sign as r²SCAN+rVV10.", "zero_point_term_to_add_eV": {"r²SCAN+rVV10": -0.1}}, {"quantity": "reaction energy to the lowest product found", "definition": "The same equation's energy, to the lowest product of a separate search over sites and conformers, which a learned potential proposed and DFT relaxed. No path to that product was calculated. This case's series take this value. Its route or site: directly. In it Si47 is bonded to Ge38, Ge39 and Ge50; Si48 is bonded to Si35, Si40 and Ge56; Ge54 is bonded to Si43 and Ge46.", "eV": {"r²SCAN+rVV10": 3.4, "HSE06-D3(BJ)": 3.4, "rev-vdW-DF2": 2.58, "RPBE": 2.11}, "agreement": "The slab's 3 methods with dispersion agree on the sign, and span 0.82 eV, or 24% of r²SCAN+rVV10's value. RPBE, without dispersion, has the same sign as r²SCAN+rVV10."}], "notes": ["Where two minima follow each other on the path, the saddle between them wasn't located. They can differ in conformation or in bonding.", "No rate is given, since the barrier or the vibrations that were calculated don't support one."], "states": {"about": "All of these are r²SCAN+rVV10's, unless a key names another method. An atom's number is its place in the cell, and a bonded neighbour is any atom within about 1.3 times the sum of the covalent radii, which at a saddle can be a mere contact. Energies count from the surface before the step, with any arriving gas far away. An imaginary wavenumber is from DFT's curvature along a direction that the optimiser's model gave, so its size is roughly a lower limit. An atom's moment is that within its Voronoi cell. A slab's gap and edges are those of the whole thin slab at its k-points, surface states and underside included, so they aren't the material's own. Those points omit Γ, so they can overstate even the slab's gap, and serve only to compare states. Where a molecule has no bound empty level, its LUMO is a state of its box. The dipole is the whole cell's, and is positive where its positive end is on top. Bader's charges are left out where their basins were doubtful, and on a slab with covalent bonds between like atoms, where their signs can mislead. Hirshfeld's are on another scale, and are usually several times smaller. ", "in_order": [{"state": "the surface before the step", "is": "a minimum", "energy_eV": 0.0, "lengths_Å": {"Si55–F78": 3.47, "Ge54–F78": 1.75, "Si55–Si47": 2.35, "Si55–Si48": 2.36, "Si55–Ge54": 2.47, "Si47–Si48": 3.85}, "bonded_neighbours_Å": {"Si47": "Si55 2.35, Ge38 2.40, Ge50 2.40, Ge39 2.40", "Si48": "Si55 2.36, Si35 2.36, Si40 2.38, Ge56 2.41", "Ge54": "F78 1.75, Si43 2.40, Si55 2.47, Ge46 2.44", "Si55": "F79 1.60, Si47 2.35, Si48 2.36, Ge54 2.47", "F78": "Ge54 1.75"}, "hirshfeld_charges_e": {"Si47": 0.0, "Si48": 0.0, "Ge54": 0.19, "Si55": 0.21, "F78": -0.23}, "gap_eV": {"r²SCAN+rVV10": 1.41, "HSE06-D3(BJ)": 1.82}, "band_edges_from_the_vacuum_eV": {"r²SCAN+rVV10": {"highest_filled": -7.05, "lowest_empty": -5.64}, "HSE06-D3(BJ)": {"highest_filled": -7.38, "lowest_empty": -5.55}}, "dipole_e_Å": -1.4}, {"state": "the path's start", "is": "a minimum", "energy_eV": 0.0, "lengths_Å": {"Si55–F78": 3.46, "Ge54–F78": 1.75, "Si55–Si47": 2.35, "Si55–Si48": 2.35, "Si55–Ge54": 2.47, "Si47–Si48": 3.85}}, {"state": "the saddle", "is": "a saddle", "energy_eV": 1.87, "lengths_Å": {"Si55–F78": 2.91, "Ge54–F78": 1.79, "Si55–Si47": 2.31, "Si55–Si48": 2.33, "Si55–Ge54": 3.68, "Si47–Si48": 3.98}, "angles_deg": {"Ge54–F78–Si55": 100, "Si47–Si55–F78": 117, "Si48–Si55–F78": 114, "Ge54–Si55–F78": 29}, "bonded_neighbours_Å": {"Si47": "Si55 2.31, Ge38 2.39, Ge50 2.40, Ge39 2.42", "Si48": "Si55 2.33, Si35 2.35, Si40 2.40, Ge56 2.41", "Ge54": "F78 1.79, Si43 2.45, Ge46 2.49", "Si55": "F79 1.58, Si47 2.31, Si48 2.33", "F78": "Ge54 1.79"}, "hirshfeld_charges_e": {"Si47": 0.0, "Si48": -0.01, "Ge54": 0.2, "Si55": 0.29, "F78": -0.24}, "moments_muB": {"cell": 0.0, "Si55": -0.33, "Ge54": 0.28}, "gap_eV": {"r²SCAN+rVV10": 0.67, "HSE06-D3(BJ)": 0.95}, "dipole_e_Å": -1.31}, {"state": "intermediate 1", "is": "a minimum", "energy_eV": -0.14, "lengths_Å": {"Si55–F78": 1.64, "Ge54–F78": 2.44, "Si55–Si47": 2.33, "Si55–Si48": 2.34, "Si55–Ge54": 3.89, "Si47–Si48": 3.92}, "bonded_neighbours_Å": {"Si47": "Si55 2.33, Ge38 2.39, Ge39 2.39, Ge50 2.40", "Si48": "Si55 2.34, Si35 2.36, Si40 2.37, Ge56 2.41", "Ge54": "Si43 2.49, Ge46 2.52", "Si55": "F79 1.59, F78 1.64, Si47 2.33, Si48 2.34", "F78": "Si55 1.64"}, "hirshfeld_charges_e": {"Si47": -0.01, "Si48": -0.01, "Ge54": 0.2, "Si55": 0.34, "F78": -0.14}, "gap_eV": {"r²SCAN+rVV10": 1.2, "HSE06-D3(BJ)": 1.69}, "dipole_e_Å": -1.13}, {"state": "the path's end", "is": "no minimum, but the point to which the atoms were dragged", "energy_eV": 3.27, "lengths_Å": {"Si55–F78": 1.61, "Ge54–F78": 4.15, "Si55–Si47": 3.99, "Si55–Si48": 4.26, "Si55–Ge54": 5.25, "Si47–Si48": 2.92}}, {"state": "the surface after the step", "is": "a minimum", "lengths_Å": {"Si47–Si48": 3.66}, "bonded_neighbours_Å": {"Si47": "Ge39 2.39, Ge50 2.39, Ge54 2.42, Ge38 2.42", "Si48": "Si40 2.37, Si35 2.38, Ge56 2.40, Ge54 2.43", "Ge54": "Si47 2.42, Si48 2.43"}, "hirshfeld_charges_e": {"Si47": -0.03, "Si48": -0.03, "Ge54": 0.14}, "gap_eV": {"r²SCAN+rVV10": 0.6, "HSE06-D3(BJ)": 0.93}, "band_edges_from_the_vacuum_eV": {"r²SCAN+rVV10": {"highest_filled": -6.65, "lowest_empty": -6.05}, "HSE06-D3(BJ)": {"highest_filled": -6.91, "lowest_empty": -5.98}}, "dipole_e_Å": -1.1, "other_bonds_since_the_reactants": "Si47–Ge54 and Si48–Ge54 formed, and Si43–Ge54 and Ge46–Ge54 parted"}, {"state": "the leaving gas", "is": "a molecule of SiF₂", "lengths_Å": {"Si55–F78": 1.6}, "bonded_neighbours_Å": {"Si55": "F79 1.60, F78 1.60", "F78": "Si55 1.60"}, "hirshfeld_charges_e": {"Si55": 0.41, "F78": -0.21}, "homo_lumo_gap_eV": {"r²SCAN+rVV10": 4.47, "HSE06-D3(BJ)": 5.39}}]}, "structures": {"about": "Positions in Å of the reacting groups and the atoms that hold them, with the vacuum along +z. The minima and saddles are r²SCAN+rVV10's. The slab is periodic in its plane, so two bonded atoms may be printed a cell apart.", "the path's start": "Si35 13.83 11.06 12.39; Ge38 11.05 8.32 12.40; Ge39 8.34 11.06 12.62; Si40 11.10 13.83 12.56; Si43 15.18 9.77 13.84; Ge46 12.36 6.94 13.96; Si47 9.76 9.64 13.93; Si48 12.49 12.37 13.82; Ge50 8.80 7.78 15.09; Ge54 13.32 8.88 15.08; Si55 11.56 10.62 15.09; Ge56 14.32 13.24 15.12; F78 13.77 8.53 16.73; F79 11.20 11.05 16.58", "the saddle": "Si35 13.85 11.04 12.39; Ge38 11.07 8.31 12.40; Ge39 8.33 11.07 12.62; Si40 11.10 13.84 12.55; Si43 15.14 9.76 13.88; Ge46 12.37 7.01 14.00; Si47 9.74 9.58 13.91; Si48 12.55 12.39 13.80; Ge50 8.79 7.73 15.12; Ge54 14.08 8.15 15.40; Si55 11.46 10.70 14.97; Ge56 14.36 13.24 15.14; F78 13.21 9.10 16.65; F79 11.26 10.99 16.52", "the surface after the step": "Si35 13.78 10.99 12.41; Ge38 11.11 8.38 12.42; Ge39 8.32 11.07 12.61; Si40 11.10 13.85 12.54; Si43 14.92 9.48 13.85; Ge46 12.69 7.26 13.95; Si47 9.80 9.75 13.93; Si48 12.40 12.33 13.82; Ge50 8.87 7.84 15.04; Ge54 11.74 10.44 15.21; Ge56 14.27 13.18 15.06"}, "notes_on_the_results": {"doubts": ["By the surface after the step, Si43–Ge54 and Ge46–Ge54 parted too. The equation doesn't show that, and the energies include it.", "The single point of the saddle has a force of 0.20 eV/Å, where the run that made its structure had 0.02."]}, "run_times": ["r²SCAN+rVV10 relaxation in VASP, with the learned potential PET-MAD choosing the steps (80 atoms): 667 s on 16 vCPUs (AMD EPYC).", "r²SCAN+rVV10 single point in VASP, after a rough start in RPBE, 12 runs (77 to 80 atoms): 397 to 2,613 s each on 32 vCPUs (AMD EPYC, Intel Xeon).", "search for the step's paths with the learned potential PET-MAD and D3(BJ), 2 runs (80 atoms): 3,803 to 6,294 s each on 16 vCPUs (AMD EPYC, Intel Xeon).", "starts for a second search with the learned potential PET-MAD and D3(BJ), 2 runs (80 atoms): 206 to 235 s each on 8 vCPUs (AMD EPYC).", "searches for saddles and their ends with a learned potential, and not DFT, 2 runs (80 atoms): 116 to 207 s each on one shared H100.", "r²SCAN+rVV10 relaxation in VASP, with the learned potential PET-MAD choosing the steps, 6 runs (77 to 80 atoms): 344 to 2,130 s each on 32 vCPUs (AMD EPYC).", "r²SCAN+rVV10 search for saddles and their ends in VASP, with the learned potential PET-MAD choosing the steps, 2 runs (80 atoms): 38,902 to 86,474 s each on 32 vCPUs (AMD EPYC, Intel Xeon).", "search for the lowest product with the learned potential PET-MAD and D3(BJ) (80 atoms): 137 s on 16 vCPUs (AMD EPYC).", "first guesses at the step's saddles with the learned potential PET-MAD and D3(BJ) (80 atoms): 267 s on 16 vCPUs (Intel Xeon).", "relaxations with a learned potential, and not DFT (77 atoms): 6 s on one shared H100.", "checks of the proposed structures with the learned potential PET-MAD and D3(BJ) (80 atoms): 20 s on 8 vCPUs (AMD EPYC).", "r²SCAN+rVV10 relaxation of a molecule in VASP, with the learned potential PET-MAD choosing the steps, 2 runs (3 atoms): 89 to 124 s each on 8 vCPUs (AMD EPYC).", "r²SCAN+rVV10 single point of a molecule in VASP, after a rough start in RPBE, 2 runs (3 atoms): 85 to 111 s each on 8 vCPUs (AMD EPYC).", "rev-vdW-DF2 single point in VASP, after a rough start in RPBE, 4 runs (77 to 80 atoms): 339 to 883 s each on 16 vCPUs (AMD EPYC).", "RPBE single point in VASP, after a rough start in RPBE, 4 runs (77 to 80 atoms): 246 to 606 s each on 16 vCPUs (AMD EPYC, Intel Xeon).", "HSE06-D3(BJ) single point in VASP, after a rough start in RPBE, 5 runs (77 to 80 atoms): 1,002 to 8,342 s each on 32 vCPUs (AMD EPYC, Intel Xeon).", "rev-vdW-DF2 single point of a molecule in VASP, after a rough start in RPBE, 2 runs (3 atoms): 41 s each on 8 vCPUs (AMD EPYC).", "RPBE single point of a molecule in VASP, after a rough start in RPBE, 2 runs (3 atoms): 20 to 21 s each on 8 vCPUs (AMD EPYC).", "HSE06-D3(BJ) single point of a molecule in VASP, after a rough start in RPBE, 2 runs (3 atoms): 31 to 35 s each on 8 vCPUs (AMD EPYC).", "r²SCAN+rVV10 force constants by finite differences in VASP, 4 runs (77 to 80 atoms): 5,860 to 25,474 s each on 32 vCPUs (AMD EPYC, Intel Xeon).", "r²SCAN+rVV10 force constants by finite differences in VASP, 2 runs (3 atoms): 437 to 518 s each on 8 vCPUs (AMD EPYC).", "rev-vdW-DF2 single point in VASP, after a rough start in RPBE (80 atoms): 906 s on 32 vCPUs (AMD EPYC).", "RPBE single point in VASP, after a rough start in RPBE (80 atoms): 746 s on 32 vCPUs (AMD EPYC)."]}